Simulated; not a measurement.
{"formula": "Lu2V2O7", "space_group": "P1", "property": "band gap and magnetic moments under pressure", "method": {"name": "r²SCAN+U (U = 1 eV on V), from cells of slightly less and more volume with the shape and atoms relaxed, at 0 K", "program": "dft", "known_error": "In our tests of r²SCAN on nine mostly stiff crystals without moments, the gap's dE/d ln V was on average 1.0 eV from the measured one and its dE/dP 7 meV per GPa, though a soft crystal's error per GPa can be many times that, and those tests say nothing of a magnet's slopes."}, "notes": ["The remaining notes are on the crystal's structure and ground state.", "The crystal's structure is within 0.1 Å of space group P-1.", "In our tests on oxides, the gap in r²SCAN with a U missed measured ones by 0.5 eV on average, and was about as often too wide as too narrow.", "r²SCAN+U can choose the wrong magnetic order, or give one to a crystal that really has none.", "With a U, an order of the d orbitals can distort a crystal far more than it really does."], "caution": "Some of these results are doubtful; see the notes after them.", "values": {"gap_slope_with_pressure_meV_per_GPa": null, "gap_slope_with_log_volume_eV": null, "least_direct_gap_slope_with_log_volume_eV": null, "log_moment_slope_with_log_volume": null, "hydrostatic_bulk_modulus_GPa": null}, "structure": {"cell": {"a": 5.667, "b": 7.197, "c": 8.057, "alpha": 84.3, "beta": 81.08, "gamma": 70.83}, "sites": [["Lu", "1a", 0, 0, 0], ["Lu", "1a", 0.0175, 0.4924, 0.5005], ["Lu", "1a", 0.6219, 0.8105, 0.8109], ["Lu", "1a", 0.64, 0.3031, 0.3127], ["V", "1a", 0.0523, 0.4843, 0.0976], ["V", "1a", 0.0926, 0.9655, 0.5633], ["V", "1a", 0.5417, 0.3391, 0.7522], ["V", "1a", 0.5778, 0.8231, 0.2194], ["O", "1a", 0.2412, 0.9524, 0.7467], ["O", "1a", 0.2643, 0.4499, 0.2603], ["O", "1a", 0.3076, 0.4206, 0.9065], ["O", "1a", 0.3347, 0.8804, 0.4043], ["O", "1a", 0.3751, 0.8512, 0.0591], ["O", "1a", 0.3978, 0.3476, 0.5732], ["O", "1a", 0.7085, 0.0951, 0.8165], ["O", "1a", 0.709, 0.5104, 0.7255], ["O", "1a", 0.7201, 0.0097, 0.2338], ["O", "1a", 0.7596, 0.5721, 0.3053], ["O", "1a", 0.8716, 0.737, 0.0092], ["O", "1a", 0.9143, 0.2884, 0.0838], ["O", "1a", 0.9286, 0.7866, 0.5938], ["O", "1a", 0.9301, 0.2119, 0.4943]], "relaxed_in": "r²SCAN+U (U = 1 eV on V)", "starting_structure": "a calculated one from the Alexandria database"}, "ground_state": {"method": "r²SCAN+U", "program": "dft", "energy_above_hull_meV_per_atom": 58, "band_gap_eV": 0.67, "magnetic_order": "ferromagnetic", "kind_of_order_is_decided_in_this_method": false}, "notes_on_the_results": {"notes": ["Under pressure the cell's shape doesn't follow smoothly, so the numbers that follow may be far off, and don't count as results. With 2% less and more volume (steps of 0.02 in ln V), and the shape and atoms relaxed, in the same magnetic order, the pressure changes by +2.66 and −2.20 GPa, which is a bulk modulus of 122 GPa. Each 1% of volume changes a by 0.37%, b by 0.35% and c by 0.41%, and the angles too. The r²SCAN+U gap changes by −25 meV when squeezed and by +83 meV when stretched. Those make no single slope. The squeezed side alone gives a dE/d ln V of 1.24 eV and the stretched side 4.17, and neither counts as a result. The least direct gap changes by −10 meV when squeezed and by +65 meV when stretched. Those make no single slope. The squeezed side alone gives a dE/d ln V of 0.52 eV and the stretched side 3.26, and neither counts as a result. The integral of the spin density's size, which is 0.22 μB per atom, changes by +0.07% when squeezed and by −1.51% when stretched. Those make no single slope, as where the spin state changes. The squeezed side alone gives a d ln m/d ln V of −0.03 and the stretched side −0.75, and neither counts as a result.", "Its elastic constants didn't settle whether the structure is mechanically stable, and these results are for it with its symmetry kept.", "The remaining notes are on the crystal's structure and ground state.", "The crystal's relaxation began in space group C2/m with 11 atoms in the primitive cell, and didn't keep that symmetry.", "Another structure of this formula, one from the Materials Project in space group Fd-3m, lies 23 meV per atom below the crystal.", "The magnetic order is undecided, since the lowest states are too close to rank with confidence.", "The gap depends on the order: in r²SCAN+U and on the same k-points, another state, with opposed spins and no net moment, has a gap that is 0.13 eV wider."]}, "run_times": {"this_property": ["r²SCAN+U relaxation in a fixed cell, 11 runs (44 atoms, 80 k-points, spin-polarised): from 8.8 min (4 steps) to 48 min (21 steps) on 16 vCPUs (AMD EPYC), summing to 4.4 h.", "r²SCAN+U single point, 3 runs (22 atoms, 140 k-points, spin-polarised): 65 s to 1.8 min each on 16 vCPUs (AMD EPYC), summing to 4.2 min.", "r²SCAN+U single point with band energies, 3 runs (22 atoms, 140 k-points, spin-polarised): from 73 s (bands at 78 k-points) to 2.3 min (bands at 77 k-points) on 16 vCPUs (AMD EPYC), summing to 5.7 min.", "Together these used 73 vCPU-hours."]}}